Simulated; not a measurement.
{"material": "amorphous Hf₆₁La₂₁Lu₁₈ oxide", "family": "amorphous high-κ oxides", "design": {"base": "Hf", "second": "Lu", "second_percent": 18, "third": "La", "third_percent": 21, "fourth": null, "fourth_percent": 0, "nitrogen": 0}, "nominal_atomic_percent": {"Hf": 21.75, "La": 7.49, "Lu": 6.42, "O": 64.35}, "method": "One cell of this glass, which learned potentials quenched from the melt and DFT then relaxed. One cell's values scatter about the glass's. Springs kept the hot anions from pairing. So fast a quench leaves more disorder than a real glass has, and the composition may really crystallise or unmix. VASP then calculated the cells in r²SCAN+rVV10 at one k-point, without spin. A cell counts as relaxed if no force is over 0.15 eV/Å. A learned potential proposes how the ions follow a strain or a field, and directions in which it slides are pinned. That can leave one cell's modulus a fifth too high. The moduli are Voigt's averages, an upper bound. Neighbours are counted within 1.32 times the cation's usual distance to its three nearest anions, and their means are over the cations. The mean bond length averages each kind of bond's median. The formation energy is from the elements' crystals and molecules, whose runs had their own cutoff and k-meshes, with no correction. The electrons' responses are plain r²SCAN's. The spectrum is of independent electrons on a finer mesh, with the empty bands raised by HSE06's shift. Tauc's line is fitted where α is 30,000 to 200,000 per cm, and no gap is given where it ends well below the cells' lowest transitions. The index is at 633 nm, from ε∞ in a finite field, with that spectrum's dispersion.", "check_against_measurements": {"summary": "Against measurements on dense films and bulk glasses of oxides and oxynitrides, this method's mean error, and its root-mean-square error in a change, were: density 1% low and 5% (45 cases); Young's modulus 18% low and 21% (29 cases); index 1% high and 3% (34 cases); dielectric constant κ 3% low and 37% (76 cases); Tauc gap 13% low and 23% (31 cases, and 1 with no value). Over amorphous materials of all sorts, they were 1% high and 2% for 50 bond lengths, and 1% high and 13% for 53 coordination numbers. No formation energy or thermal conductivity was compared.", "properties": {"density": {"bar": "met", "least_change_taken_as_resolved": "12%"}, "Young's modulus": {"bar": "missed, with an error in a change of 21% (23% among films), against a bar of 11% and 64% for predicting no change", "least_change_taken_as_resolved": "26%"}, "refractive index": {"bar": "missed, with an error in a change of 4.1% among films, against a bar of 3.5% and 19% for predicting no change", "least_change_taken_as_resolved": "7%"}, "dielectric constant κ": {"bar": "missed, with an error in a change of 37% (45% among films), against a bar of 15% and 90% for predicting no change", "least_change_taken_as_resolved": "57%"}, "Tauc gap": {"bar": "missed, with an error in a change of 23%, against a bar of 9% and 39% for predicting no change", "least_change_taken_as_resolved": "26%"}, "mean bond length": {"bar": "missed, with an error in a change of 2.7% among films, against a bar of 2% and 22% for predicting no change", "least_change_taken_as_resolved": "4%"}, "mean coordination number": {"bar": "missed, with an error in a change of 13% (15% among films), against a bar of 10% and 69% for predicting no change", "least_change_taken_as_resolved": "17%"}}}, "atoms_in_the_cell": {"Hf": 22, "La": 7, "Lu": 7, "O": 65}, "density_g_per_cm3": 8.468, "youngs_modulus_gpa": 114.399, "mean_coordination": 6.139, "mean_bond_length_angstrom": 2.2, "formation_energy_ev_per_atom": -3.746, "static_dielectric_constant": 18.365, "refractive_index": 2.035, "tauc_gap_ev": 5.559, "bulk_modulus_gpa": 113.133, "shear_modulus_gpa": 42.96, "electronic_dielectric_constant": 4.022, "hse06_gap_between_levels_at_gamma_ev": 5.337, "failures": [], "structure_from_the_learned_potential": {"cubic_cell_side_angstrom": 11.248, "positions_angstrom": {"Hf": [[7.395, 6.079, 10.667], [1.161, 1.867, 4.548], [8.166, 3.089, 1.772], [2.808, 2.384, 10.652], [3.804, 10.429, 5.014], [6.14, 0.447, 10.208], [6.655, 10.056, 6.654], [7.712, 3.702, 5.652], [2.7, 5.362, 8.087], [6.0, 8.905, 1.533], [9.498, 0.475, 6.478], [3.384, 10.89, 1.281], [4.668, 2.283, 2.829], [9.827, 7.528, 1.414], [0.805, 10.154, 10.924], [9.046, 2.908, 9.674], [0.513, 2.566, 7.94], [8.801, 10.687, 1.273], [11.207, 8.865, 7.354], [1.975, 7.368, 5.401], [0.37, 10.121, 3.769], [7.262, 0.823, 3.947]], "La": [[3.362, 9.84, 8.399], [5.587, 6.781, 7.05], [2.06, 7.767, 2.183], [0.517, 5.289, 10.959], [6.384, 5.689, 3.036], [10.564, 5.522, 4.165], [4.351, 2.532, 6.363]], "Lu": [[10.167, 5.87, 7.917], [8.242, 9.095, 9.411], [5.926, 3.481, 9.053], [0.036, 1.783, 1.391], [8.092, 8.728, 4.08], [2.296, 4.386, 2.59], [4.142, 6.22, 10.847]], "O": [[8.229, 10.647, 5.145], [5.704, 4.998, 10.382], [8.332, 3.954, 3.55], [3.778, 6.98, 8.939], [1.863, 5.924, 3.938], [1.86, 3.701, 7.014], [0.025, 6.954, 6.31], [9.763, 1.678, 8.234], [8.895, 1.187, 2.325], [6.482, 5.268, 5.368], [6.547, 1.966, 2.122], [1.568, 10.097, 2.106], [8.552, 1.81, 5.261], [3.944, 1.734, 1.012], [1.882, 11.16, 4.705], [0.928, 6.12, 8.769], [7.931, 10.889, 10.688], [8.15, 8.658, 0.652], [2.871, 4.328, 9.928], [0.535, 9.954, 8.962], [1.908, 8.802, 6.905], [9.351, 4.687, 6.263], [1.478, 3.312, 0.769], [4.471, 4.249, 2.501], [7.299, 8.295, 6.085], [1.743, 0.736, 0.388], [4.119, 0.206, 3.164], [3.581, 0.34, 6.703], [0.465, 3.41, 3.415], [8.448, 10.504, 7.72], [9.763, 7.935, 8.399], [8.108, 4.615, 9.223], [10.717, 10.164, 5.882], [2.555, 5.905, 0.96], [3.023, 2.639, 4.157], [5.345, 10.668, 0.439], [7.205, 10.368, 2.635], [1.678, 1.65, 9.158], [4.612, 1.788, 9.589], [2.794, 9.821, 10.739], [9.413, 6.41, 11.013], [9.736, 3.02, 0.345], [0.06, 1.627, 6.194], [7.261, 2.185, 10.258], [6.729, 2.822, 7.172], [10.488, 0.043, 0.334], [10.775, 3.945, 9.057], [5.954, 2.415, 4.524], [4.791, 9.131, 6.6], [0.173, 8.395, 0.43], [6.274, 7.986, 3.277], [0.48, 8.151, 3.997], [8.879, 6.929, 3.179], [0.007, 0.848, 3.307], [4.563, 4.426, 7.71], [3.131, 8.633, 4.372], [5.805, 11.101, 5.124], [11.148, 6.065, 1.908], [7.003, 7.409, 9.178], [3.299, 6.281, 6.366], [5.898, 7.092, 0.636], [5.982, 10.413, 8.685], [4.045, 8.939, 1.739], [7.498, 4.82, 1.108], [9.851, 9.505, 2.623]]}}, "structure_relaxed_by_dft": {"cubic_cell_side_angstrom": 11.199, "positions_angstrom": {"Hf": [[7.37, 6.06, 10.591], [1.164, 1.831, 4.566], [8.073, 3.038, 1.657], [2.798, 2.369, 10.61], [3.798, 10.361, 4.995], [6.115, 0.492, 10.21], [6.633, 10.031, 6.651], [7.667, 3.672, 5.582], [2.681, 5.335, 8.058], [5.992, 8.886, 1.563], [9.468, 0.47, 6.457], [3.366, 10.823, 1.272], [4.668, 2.234, 2.816], [9.787, 7.505, 1.399], [0.797, 10.123, 10.887], [9.018, 2.906, 9.628], [0.53, 2.514, 7.934], [8.769, 10.666, 1.272], [11.142, 8.817, 7.328], [1.943, 7.332, 5.381], [0.364, 10.056, 3.765], [7.265, 0.832, 3.935]], "La": [[3.322, 9.841, 8.359], [5.547, 6.758, 7.018], [2.019, 7.708, 2.175], [0.535, 5.256, 10.909], [6.377, 5.666, 3.003], [10.519, 5.475, 4.132], [4.352, 2.515, 6.335]], "Lu": [[10.094, 5.833, 7.873], [8.21, 9.072, 9.4], [5.931, 3.498, 9.024], [0.019, 1.812, 1.448], [8.08, 8.676, 4.1], [2.327, 4.331, 2.595], [4.154, 6.382, 10.827]], "O": [[8.189, 10.602, 5.147], [5.622, 5.063, 10.296], [8.222, 3.898, 3.471], [3.732, 7.0, 8.867], [1.838, 5.873, 3.932], [1.836, 3.665, 6.974], [0.004, 6.918, 6.269], [9.724, 1.655, 8.227], [8.891, 1.216, 2.31], [6.428, 5.238, 5.343], [6.512, 1.858, 2.085], [1.557, 10.038, 2.087], [8.555, 1.806, 5.229], [3.946, 1.703, 0.999], [1.887, 11.092, 4.676], [0.912, 6.126, 8.714], [7.921, 10.919, 10.636], [8.129, 8.669, 0.625], [2.783, 4.287, 9.857], [0.491, 9.917, 8.928], [1.886, 8.792, 6.848], [9.313, 4.647, 6.193], [1.489, 3.296, 0.779], [4.507, 4.202, 2.508], [7.288, 8.253, 6.105], [1.739, 0.736, 0.426], [4.128, 0.146, 3.142], [3.53, 0.365, 6.664], [0.462, 3.357, 3.396], [8.433, 10.462, 7.706], [9.688, 7.891, 8.363], [8.068, 4.613, 9.14], [10.66, 10.091, 5.835], [2.593, 5.859, 0.96], [3.021, 2.584, 4.123], [5.346, 10.613, 0.452], [7.195, 10.326, 2.646], [1.697, 1.567, 9.132], [4.603, 1.814, 9.553], [2.786, 9.806, 10.669], [9.375, 6.401, 10.94], [9.724, 3.04, 0.331], [0.083, 1.56, 6.212], [7.241, 2.262, 10.387], [6.733, 2.788, 7.148], [10.454, 0.051, 0.351], [10.741, 3.919, 9.023], [5.961, 2.415, 4.489], [4.764, 9.107, 6.55], [0.187, 8.348, 0.422], [6.22, 7.977, 3.32], [0.431, 8.078, 3.975], [8.818, 6.873, 3.137], [11.172, 0.819, 3.354], [4.542, 4.41, 7.684], [3.093, 8.582, 4.314], [5.781, 11.103, 5.147], [11.103, 6.038, 1.884], [6.905, 7.428, 9.148], [3.271, 6.245, 6.327], [5.968, 7.075, 0.678], [5.952, 10.442, 8.653], [4.02, 8.814, 1.62], [7.445, 4.796, 1.044], [9.808, 9.453, 2.609]]}}, "run_times": ["melt and quench on the learned potential PET-MAD-S 1.6 (with VASP's single points, to correct its pressure), 6 runs (101 atoms): 7,529 to 10,247 s each on 4 vCPUs (AMD EPYC).", "r²SCAN+rVV10 relaxation in VASP, 6 runs (101 atoms): 1,767 to 10,335 s each on 16 vCPUs (AMD EPYC, Intel Xeon).", "r²SCAN response to a field in VASP, 4 runs (101 atoms): 3,349 to 4,864 s each on 16 vCPUs (AMD EPYC).", "r²SCAN+rVV10 force constants in VASP, 4 runs (101 atoms): 1,412 to 4,307 s each on 16 vCPUs (AMD EPYC).", "r²SCAN+rVV10 elastic constants in VASP, 6 runs (101 atoms): 1,940 to 11,593 s each on 16 vCPUs (AMD EPYC).", "HSE06 levels in VASP, 4 runs (101 atoms): 502 to 1,050 s each on 16 vCPUs (AMD EPYC).", "r²SCAN optical spectrum in VASP, 4 runs (101 atoms): 951 to 1,611 s each on 16 vCPUs (AMD EPYC, Intel Xeon)."]}